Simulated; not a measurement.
{"property": "XPS core-level shifts at a defect", "host": "silicon", "formula": "Si", "space_group": "Fd-3m", "defect": "S on a site of Si next to Sn on a site of Si", "symbol": "S_Si–Sn_Si(0)", "charge": 0, "series": ["Core-level shifts of Sn in silicon", "Core-level shifts of S in silicon", "Core-level shifts of the host's atoms around a guest on a site of Si next to Sn on a site of Si in silicon"], "method": "Every value is calculated by DFT, and not measured, in the plane-wave PAW program VASP 6.6.1. The cell has 216 sites, on a lattice from r²SCAN in our DFT code, with one mean-value k-point, a cutoff of 320 eV and the PAW files S_GW, Si_GW and Sn_d. The start is the lowest state of this charge in an earlier search of many sites, shapes and spins, in r²SCAN and HSE06. Its relaxation is in the meta-GGA r²SCAN, as a closed shell. That state's bonds, charges and core levels are used to choose at most three atoms, within 5.5 Å of the defect. On that structure, r²SCAN, the screened hybrid HSE06 and the GGA PBEsol give each one's binding energy as the difference of two total energies (ΔSCF), without and with a whole core hole. Its electron leaves the cell, the valence electrons relax, and the atoms and the other core electrons are held. The hole has no spin, and there is no spin–orbit coupling. Such an energy holds a constant of the PAW file, so only its shift is given, from a reference in the same supercell. Our own code aligns each cell with the perfect one by its far atoms' core levels, and takes out the potential of a charged defect's images, as Kumagai and Oba's point charges (Phys. Rev. B 89, 195205) in the crystal's calculated static permittivity. The warm-ups start from neutral atoms' density, which in a charged cell draws a harmless warning from VASP's mixer (BRMIX).", "definitions": "A positive shift is to a higher binding energy. It's that between two peaks of one sample, with one Fermi level, in the limit of few defects. A defect that moves the Fermi level also moves all the peaks together, which isn't counted. A charged defect's own potential is counted, with no screening by free carriers or by a nearby defect of the other sign. The initial-state part is from the Kohn–Sham core level in the ground state, and the screening part is the rest, which is negative where the electrons screen the hole better than at the reference. The final state is the one that an SCF with a closed shell reached, and there are no satellites, widths or intensities. Few atoms lie beside a dilute defect, so a shift doesn't show that its peak could be seen. A small v is a vacancy.", "lab_check": "This method missed its lab check, whose mark was a mean miss of 25%. On 36 shifts of a host's atom with one or two known bonds changed, r²SCAN's mean miss was 0.63 eV, or 56% of the measured shifts' mean size (59% in HSE06 and 52% in PBEsol). Of the 34 that were measured at 0.3 eV or more, it gave 33 the right sign and 1 almost no shift, but it gave the smaller shift of Si–H in silicon the wrong sign. All are lines of O, C, Si, Ge or As, so no metal's line was checked, and none was measured at a lone defect in a bulk crystal. They are of the same bond at a surface, at an interface or in a film, where its strain, screening and charge differ. Our shift was too large in 13 of the 14 where our defect was charged (mostly O–H), and too small in 15 of the 22 where it was neutral. On 6 shifts between two forms of a guest, mostly in heavily doped or implanted samples, r²SCAN's mean miss was 2.55 eV (89%), with every sign right. Most of that miss is from two shifts in SiO₂ between forms of opposite charge, which it made about 2.5 times too large.", "known_error": "In our tests in r²SCAN, a cell about twice as large moved 35 shifts at 16 charged defects by a mean 0.02 eV (1.5% of their mean size) and at most 0.08, and 12 shifts at 6 neutral ones by a mean 0.04 eV (6%) and at most 0.15, at a deep defect in silicon. A cutoff of 600 eV with harder PAW files for the light elements moved 20 shifts by a mean 0.01 eV (0.7%). Like atoms' core levels in the perfect cells differ by up to 0.04 eV, and mostly by under 0.01, so a shift of under 0.1 eV means little. Searching 61 defects again, with three times the random moves, found a lower state at 7 of their 183 stable charges (4%).", "notes": ["With one k-point, atoms that should be alike beside a deep defect in silicon can differ in their places and shifts, and the most shifted of them is the one given. ", "In our tests on a few gas molecules, the frozen core of this PAW file for S made S 2p shifts about 6% larger than all-electron ΔSCF's in PySCF.", "In our tests on a few gas molecules, the frozen core of this PAW file for Si made Si 2p shifts about 10% larger than all-electron ΔSCF's in PySCF with bonds to F or Cl, and about 20% with bonds to O."], "lines": [{"line": "Sn 3d", "atom": "Sn1", "which": "the defect's own Sn", "neighbours_in_r²SCAN": "3 Si at 2.53 Å and 1 S at 2.63 Å", "against": "the line of Sn_Si(0) in the same crystal", "shift_eV": {"r²SCAN": 0.44, "HSE06": 0.42, "PBEsol": 0.45}, "agreement_between_methods": "The three methods agree on the sign. They span 0.03 eV, or 7% of their mean size.", "parts_in_r²SCAN_eV": {"initial_state": 0.67, "screening": -0.23}, "alignment_and_images_included_in_r²SCAN_eV": 0.02, "reference_sites_in_r²SCAN": [{"neighbours": "4 Si at 2.53 Å"}]}, {"line": "S 2p", "atom": "S2", "which": "the defect's own S", "neighbours_in_r²SCAN": "3 Si at 2.43 to 2.45 Å and 1 Sn at 2.63 Å", "against": "the line of S_Si(0) in the same crystal", "note": "With the hole the far atoms feel only part of the charge that they do of a hole in the perfect crystal (66% in r²SCAN, 69% in HSE06 and 61% in PBEsol). So some charge may have fallen towards that hole, or another final state may lie close by, and this shift is less sure. With the hole in the reference the far atoms feel only part of the charge that they do of a hole in the perfect crystal (66% in r²SCAN, 72% in HSE06 and 73% in PBEsol). So some charge may have fallen towards that hole, or another final state may lie close by, and this shift is less sure.", "shift_eV": {"r²SCAN": -0.15, "HSE06": -0.15, "PBEsol": -0.12}, "agreement_between_methods": "The three methods agree on the sign. They span 0.03 eV, or 21% of their mean size.", "parts_in_r²SCAN_eV": {"initial_state": -0.14, "screening": -0.01}, "alignment_and_images_included_in_r²SCAN_eV": 0.03, "reference_sites_in_r²SCAN": [{"neighbours": "4 Si at 2.39 to 2.49 Å"}]}, {"line": "Si 2p", "atom": "Si3", "which": "the Si whose bonds the defect changes most, or one of several such, which is on or near a site of its own, 2.4 Å from the nearest part of the defect", "neighbours_in_r²SCAN": "3 Si at 2.33 to 2.34 Å and 1 S at 2.43 Å", "against": "the line of Si in the perfect crystal", "note": "With the hole the far atoms feel only part of the charge that they do of a hole in the perfect crystal (71% in r²SCAN and 68% in PBEsol). So some charge may have fallen towards that hole, or another final state may lie close by, and this shift is less sure.", "shift_eV": {"r²SCAN": 0.02, "HSE06": -0.03, "PBEsol": 0.11}, "agreement_between_methods": "The three methods don't settle the sign, as at least one is within 0.1 eV of zero. They span 0.14 eV.", "parts_in_r²SCAN_eV": {"initial_state": 0.56, "screening": -0.54}, "alignment_and_images_included_in_r²SCAN_eV": 0.05, "reference_sites_in_r²SCAN": [{"neighbours": "4 Si at 2.36 Å"}]}], "structure_in_r²SCAN": {"shape": "One Sn lies on a 4-fold site of Si, with 3 Si at 2.53 Å and 1 S at 2.63 Å. One S lies on a 4-fold site of Si, with 3 Si at 2.43 to 2.45 Å and 1 Sn at 2.63 Å. Those two atoms are 2.63 Å apart.", "largest_force_eV_per_Å": 0.02, "triplet_above_the_closed_shell_at_this_structure_and_k_point_eV": 0.26, "nearest_and_most_shifted_atoms": {"columns": "atom, x, y and z (Å from the defect's middle), and initial-state shift (eV; S 2p, Si 2p and Sn 3d) from its own site in the perfect crystal, or for one of the defect's own atoms from its reference", "rows": ["Sn1 0.758 0.758 -0.759 +0.67", "S2 -0.758 -0.758 0.759 -0.14", "Si3 -2.072 0.813 2.073 +0.56", "Si4 0.816 -2.072 2.076 +0.55", "Si5 -2.080 -2.078 -0.823 +0.53", "Si6 2.176 2.175 0.785 +0.11", "Si7 2.175 -0.787 -2.177 +0.11", "Si8 -0.786 2.174 -2.177 +0.11", "Si9 -3.370 -0.643 3.369 +0.07", "Si10 -0.642 -3.371 3.369 +0.07", "Si11 -3.371 -3.371 0.639 +0.07", "Si12 3.459 3.458 -0.718 +0.10", "Si13 3.458 0.716 -3.460 +0.10", "Si14 0.716 3.458 -3.460 +0.11", "Si15 -3.369 2.093 0.623 +0.10", "Si16 -0.624 2.095 3.370 +0.09"]}, "references": {"S_Si(0)": "One S lies on a 4-fold site of Si, with 4 Si at 2.39 to 2.49 Å.", "Sn_Si(0)": "One Sn lies on a 4-fold site of Si, with 4 Si at 2.53 Å."}, "primitive_cell_Å": ["0.0000 2.7221 -2.7221", "-2.7221 -2.7221 0.0000", "0.0000 2.7221 2.7221"], "supercell_matrix": [[-3, -6, -3], [-3, 0, 3], [-3, 0, -3]], "nearest_image_Å": 16.3}, "run_times": ["r²SCAN relaxation in VASP, with core levels and a triplet's single point, 3 runs (216 atoms): 613 to 1,030 s each on 16 vCPUs (AMD EPYC).", "r²SCAN relaxation of the perfect cell in VASP, with core levels and Bader charges (216 atoms): 466 s on 16 vCPUs (AMD EPYC).", "r²SCAN single point in VASP, and its Bader charges in critic2 (216 atoms): 447 s on 16 vCPUs (Intel Xeon).", "r²SCAN single points without a core hole and with each, in VASP, from a semilocal warm-up, 4 runs (216 atoms): 488 to 925 s each on 16 vCPUs (AMD EPYC, Intel Xeon).", "HSE06 single point without a core hole, in VASP, from a semilocal warm-up, 4 runs (216 atoms): 968 to 1,424 s each on 16 vCPUs (AMD EPYC, Intel Xeon).", "HSE06 single point with a core hole, in VASP, from a semilocal warm-up, 6 runs (216 atoms): 796 to 1,782 s each on 16 vCPUs (AMD EPYC).", "PBEsol single points without a core hole and with each, in VASP, from a semilocal warm-up, 4 runs (216 atoms): 215 to 768 s each on 16 vCPUs (AMD EPYC, Intel Xeon).", "PBEsol single point without a core hole, in VASP, from a semilocal warm-up (216 atoms): 156 s on 16 vCPUs (AMD EPYC)."]}